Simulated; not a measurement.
{"formula": "Ca3ZnO4", "space_group": "Pmn2_1", "property": "orbital make-up of the electronic states", "method": {"name": "r²SCAN, with Löwdin's projections of the states", "program": "our DFT code", "known_error": "In our tests on 61 crystals, our DFT code and VASP agreed within 0.05 eV on a centre and 1 point on a share nine times in ten, but another choice of orbitals often changes a share by 10 to 60% of itself, and typically moves a centre by 0.1 eV, or by 0.3 for an early metal's d and 0.7 for a metal's p."}, "notes": ["Our DFT code projects the states on free atoms' orbitals, made orthogonal by Löwdin's method, and our own script averages over energy, so counts and shares are approximate.", "A shell's centre is the mean energy of the middle 80% of its filled states, over all its element's atoms, and its marks are the means around their 10% and 90% points. Its count includes its share of the bonds, so a formally empty shell has one too.", "What a shell has below the lowest energy that is counted, as in the 2s bands of N, O and F, is left out, so its count can be short.", "In our tests against measurement (in arXiv:1505.05245 and arXiv:2007.11150), r²SCAN put the d states of Zn and Cd 1.6 to 3.2 eV too high.", "Energies are from the valence-band top, and states are counted down to −12 eV, or −17 for Zn 3d. A shell may have gaps between its marks, so its centre is a mean and needn't be a level. Weight in a distant band can pull a mark far out, and the centre too.", "The shares of the highest filled and the lowest empty state are means over any states that are degenerate with them. Those within 0.3 eV can differ, since a flatter band nearby can outweigh that state.", "The empty d shell of Ca is projected on for the shares, and not for the counts.", "The d shell of Ca is wide enough to take in part of the neighbours' states, so its weight in the filled states can be too high.", "The remaining notes are on the crystal's structure and ground state.", "The gap in r²SCAN is typically 20 to 30% too narrow, by our tests."], "caution": "Some of these results are doubtful; see the notes after them.", "values": {"filled_shells": {"Zn 3d": {"electrons_per_atom": 10.0, "centre_eV": -4.5, "lower_mark_eV": -4.7, "upper_mark_eV": -2.7}, "O 2p": {"electrons_per_atom": 5.4, "centre_eV": -1.45, "lower_mark_eV": -3.2, "upper_mark_eV": -0.6}}, "shares_within_0.3_eV_of_the_valence_band_top_percent": {"O 2p": 81, "Zn 3d": 13, "Ca 3d": 3, "the rest": 3}, "shares_within_0.3_eV_of_the_conduction_band_bottom_percent": {"O 2p": 6, "Ca 3d": 4, "the rest": 91}, "shares_of_the_highest_filled_state_percent": {"O 2p": 81, "Zn 3d": 14, "Ca 3d": 3, "the rest": 2}, "shares_of_the_lowest_empty_state_percent": {"Ca 3d": 3, "O 2p": 3, "the rest": 94}}, "structure": {"cell": {"a": 7.629, "b": 6.614, "c": 4.788}, "sites": [["Ca", "2a", 0, 0.145, 0], ["Ca", "4b", 0.2483, 0.3285, 0.5002], ["Zn", "2a", 0, 0.8238, 0.4704], ["O", "2a", 0, 0.1318, 0.5076], ["O", "2a", 0, 0.819, 0.0384], ["O", "4b", 0.2354, 0.6782, 0.5083]], "relaxed_in": "r²SCAN", "starting_structure": "a calculated one from the Alexandria database"}, "ground_state": {"method": "r²SCAN", "program": "our DFT code", "energy_above_hull_meV_per_atom": 122, "magnetic_order": "none"}, "notes_on_the_results": {"notes": ["The rest of the states lies in shells that aren't named, such as most elements' outer s, or in no orbital, as between the atoms. At the conduction-band bottom it is so large that the named shells are a poor description. Most metals' empty p shells aren't projected on, so their neighbours' counts and shares take in part of that weight.", "The remaining notes are on the crystal's structure and ground state.", "Another structure of this formula, one built by analogy with a form of Ca₃CdO₄, in space group Cmmm, lies 36 meV per atom below the crystal."]}, "run_times": {"this_property": ["Our DFT code, r²SCAN single point with density of states, 2 runs (16 atoms, 96 k-points, 864-point k-mesh for the density of states): 46 to 49 s each on 16 vCPUs (AMD EPYC).", "Of these, the runs added for the analysis of the shells (methods run: r²SCAN) used 13 vCPU-minutes.", "Of these, the runs added for the analysis of the band edges (methods run: r²SCAN) used 12 vCPU-minutes.", "A calculation may also rest on runs that weren't added for it."]}}